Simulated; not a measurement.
{"formula": "LaCuO2", "space_group": "R-3m", "property": "doping limits", "method": {"name": "r²SCAN supercells of the charged native defects, at one k-point, corrected for their size, and set against HSE06's band edges", "program": "VASP 6.6.1, with our DFT code for the band edges and the permittivity, and pydefect 0.10.1 for the correction", "known_error": "Where two crystals' limits differed by 0.75 eV or more, the one with the lower value had reached the higher measured carrier density in 26 of 26 p-type pairs, mostly against three oxides, and 36 of 47 n-type ones, and in wide gaps the limits can be too hopeful by 0.7 eV or more."}, "notes": ["The limits are from vacancies of La, Cu and O; interstitial La, Cu and O; the antisites O on La, O on Cu, La on O, La on Cu, Cu on O and Cu on La. Net charges are in brackets, with any spin. With its electrons paired, each is taken at its usual charges, or, if it has none, at growing charges of both signs, up to one that is too great for it, and beyond 4 only as far as its ions' full charges lead. Unpaired electrons are tried where one of those states has a level for them. A listed state needn't be the defect's stable one anywhere in the gap, and at a high charge may include carriers that the host traps beside it. The supercell has 48 atoms, and its images lie 9.8 Å apart. There, at one mean-value k-point, away from Γ, VASP relaxed 61 defect structures with PBEsol, and then, with r²SCAN, each defect's best at each charge that it held. A relaxation stops, often at its first step in the second functional, once it is predicted to gain under 4 meV more in the first or 8 meV in the second, and that gain is counted. One that runs out of steps may have up to 50 meV left. The size correction (after Kumagai and Oba) uses a static permittivity of 8.3 to 14.2 by axis.", "A limit is the Fermi level at which the first of these native defects costs nothing, and says nothing of whether a dopant dissolves or is shallow.", "The remaining notes are on the crystal's structure and ground state.", "r²SCAN binds monovalent Cu in oxides too weakly against divalent Cu and the metal, by about 0.1 eV for each Cu atom in our test against measurement. So it makes Cu₂O unstable against CuO and Cu, though the real one is stable.", "r²SCAN puts Cu's and Ag's filled d levels too high, so such a compound's gap is typically 0.8 to 1.5 eV too narrow, and can close."], "caution": "Some of these results are doubtful; see the notes after them.", "structure": {"cell": {"a": 3.853, "c": 16.889}, "sites": [["La", "3a", 0, 0, 0], ["Cu", "3b", 0, 0, 0.5], ["O", "6c", 0, 0, 0.3937]], "relaxed_in": "r²SCAN", "starting_structure": "a measured one from the Crystallography Open Database"}, "values": {"host_band_gap_eV": 3.87, "p_type_limit_above_valence_band_eV": 0.51, "n_type_limit_below_conduction_band_eV": 1.16, "growth_for_these_limits": "the best for each doping"}, "ground_state": {"method": "r²SCAN", "program": "our DFT code", "energy_above_hull_meV_per_atom": 19, "magnetic_order": "none"}, "notes_on_the_results": {"notes": ["Aligned by the mean electrostatic potential, HSE06's valence-band top lies 0.89 eV below r²SCAN's, and its conduction-band bottom 0.22 eV above r²SCAN's, whose gap is 2.75 eV with the supercell's settings. HSE06 can make a gap this wide too narrow, and both limits too hopeful. In our tests the limits were up to 0.7 eV too hopeful in main-group oxides and nitrides, and the gaps fell shortest in salts, while those of titanates and a tantalate were about right. The chemical potentials are bounded by the crystal's competing phases, calculated in our DFT code with r²SCAN at 0 K, and by O₂ at 1000 K and 1 bar, with free energies from CODATA and the NIST-JANAF tables. Any lower form of its own formula is ignored. These energies put the crystal 19 meV per atom above its competing phases of other formulas, which is within the functional's error, so it is taken as level with them, which narrows the chemical potentials' range or fixes them.", "p-type limit: 0.51 eV, counted from the valence-band top into the gap. With the Fermi level there, interstitial Cu (+) costs nothing. This is with chemical potentials, counted from the elements at 0 K, of −6.98 eV for La, 0.00 eV for Cu and −1.54 eV for O, in equilibrium with elemental Cu, solid La₂CuO₄ from the Materials Project and solid CuO from the Materials Project.", "In that growth, with the Fermi level at the valence-band top, the formation energies, in the order in which the donors would pin it, are −0.51 eV for interstitial Cu (+), 0.02 eV for interstitial La (3+), 0.03 eV for La on Cu (2+), 0.26 eV for Cu on O (3+), 0.36 eV for the O vacancy (2+), 1.85 eV for La on O (5+), 2.18 eV for La on O (4+, spin 1/2), 1.24 eV for Cu on O (2+, spin 1/2), 2.02 eV for interstitial La (2+, spin 1/2), 3.32 eV for La on O (3+), 1.89 eV for the O vacancy (+, spin 1/2), 2.44 eV for Cu on O (+), 5.31 eV for La on O (2+, spin 1/2) and 2.99 eV for La on Cu (+, spin 1/2). For La on O (+) there is only a rough estimate from PBEsol, by which it would pin the Fermi level later. Interstitial Cu (+) has 3 O at 2.14 to 2.20 Å and 3 Cu at 2.43 Å.", "n-type limit: 1.16 eV, counted from the conduction-band bottom into the gap. With the Fermi level there, the Cu vacancy (−) costs nothing. This is with chemical potentials, counted from the elements at 0 K, of −6.78 eV for La, 0.00 eV for Cu and −1.64 eV for O, in equilibrium with elemental Cu, solid La₂CuO₄ from the Materials Project and solid La₄CuO₇ from Alexandria.", "In that growth, with the Fermi level at the conduction-band bottom, the formation energies, in the order in which the acceptors would pin it, are −1.16 eV for the Cu vacancy (−), −2.28 eV for interstitial O (2−), −3.18 eV for the La vacancy (3−), −2.12 eV for O on Cu (2−, spin 1/2), −2.08 eV for Cu on La (2−), −3.04 eV for O on Cu (3−), −0.99 eV for interstitial O (−, spin 1/2), −3.74 eV for O on La (4−, spin 1/2), −3.77 eV for O on La (5−), −0.99 eV for the La vacancy (2−, spin 1/2), −0.88 eV for O on La (3−), 0.02 eV for Cu on La (−, spin 1/2), 1.35 eV for O on La (2−, spin 1/2), 0.68 eV for O on Cu (−), 2.95 eV for Cu on O (4−, spin 1/2), 3.00 eV for Cu on O (3−), 3.68 eV for Cu on O (2−, spin 1/2), 4.01 eV for Cu on O (−) and 4.84 eV for O on La (−, spin 1). For La on O (−) there is only a rough estimate from PBEsol, by which it would pin the Fermi level later. Around the Cu vacancy (−), its 2 nearest O (at first 1.79 Å away) move about 0.15 Å outwards.", "Interstitial La (4+), O on La (+), O on Cu (+) and Cu on O (4+) are left out, since each doesn't hold that charge here, and takes electrons from the valence band or from distant atoms. La on O (3−) is left out, since it doesn't hold that charge here, and gives electrons to the conduction band or to distant atoms. Whether a defect holds a charge was tested only in PBEsol or r²SCAN, so a state that is left out might be held with the Fermi level between r²SCAN's band edge and HSE06's. The p-type limit lies beyond r²SCAN's own band edge, so such a state could pin the Fermi level sooner. A hole or an electron in a wide orbital that is made of a band's own states is taken to move with that band's edge from r²SCAN to HSE06. The formation energies above include that change, which is 0.89 eV for O on La (−, spin 1)."]}, "run_times": {"this_property": ["Our DFT code, r²SCAN single point (4 atoms, 196 k-points): 6 s on 4 vCPUs (AMD EPYC).", "Our DFT code, HSE06 single point with band energies (4 atoms, 196 k-points, bands at 1 k-point): 17 s on 16 vCPUs (AMD EPYC).", "Our DFT code, r²SCAN single point with band energies (4 atoms, 256 k-points, bands at 4 k-points): 6 s on 4 vCPUs (AMD EPYC).", "Our DFT code, r²SCAN DFPT Γ-point phonons, permittivity and Born charges with their ground state (4 atoms, 196 k-points, further k-points of its own for the field's response): 22 s on 4 vCPUs (AMD EPYC).", "pydefect, finite-size charge corrections, 95 runs: 2 to 3 s each on 4 vCPUs (AMD EPYC), summing to 3.5 min.", "Its runs, timed or not, include those on the perfect crystal, and any on an element, but not those behind its hull of competing phases."]}}